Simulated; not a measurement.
{"series": "A free film of HfO2, 6 layers of cations thick, with 4 in each, at its crystal's own lattice, doped with 1 × (1 Al for Hf and 1 interstitial H) in the cell", "what_changes": "the phase and its face", "about": "These values are gathered from the members' own records, and the series may have further members that aren't given here. A pair of members is compared in the methods that have both. The methods disagree on it if two put it in opposite orders, each by more than any stated margin, and it's otherwise too close to tell if one is within that margin. Signs are counted likewise. A percentage is null where the mean size is within the margin. Agreement between methods doesn't show that they're right.", "quantities": [{"quantity": "the segregation energy from the middle to the top layer, in eV for each atom of the first-named dopant", "methods_and_checks": ["Single points, in VASP unless another code is named, on r²SCAN+rVV10 structures that the learned potential PET-MAD searched, at 0 K with static nuclei. One-shot HSE06 is HSE06's energy and levels on r²SCAN+rVV10's orbitals, without self-consistency. Each member is in the lowest form that was found to keep its phase and its dopants' depth, and their sites in those needn't be alike. r²SCAN+rVV10's segregation energies, against 4 estimated from annealed surfaces (Y in ZrO2 and Al2O3, Ca in MgO and Mg in Al2O3): 143% off on average (our mark is 50%), and 3 are too large in size; 4 of 4 have the right sign. This missed our marks. Their trends across dopants, and the solution energies, are unchecked. A search with twice the effort, from another seed, found a lower form, by over 0.05 eV a cell, in 3 of 35 of the dopants' depths that keep their phase. The largest gain was 1.05 eV a cell, or 70% of their mean solution energy."], "members": [{"member": "antipolar orthorhombic (Pbca), (001)", "note": "Its record lists doubts. With the dopants in the second layer, the H has ended at the top face, so the values there include its own segregation. Both faces are grooved, as each outer plane has only half of its cations, in ridges. The layers here are equal groups of cations in order of height, so the top one is the ridge and half of the plane under it, and the second has the rest of that plane and half of the next. The middle has that one's other half, so a dopant there can lie as near a face as one in the second layer. Depths count from halfway up the ridge.", "r²SCAN+rVV10": -2.208, "r²SCAN": -2.132, "PBEsol": -1.927, "LDA": -2.048, "one-shot HSE06": -2.084}, {"member": "monoclinic (P2₁/c), (-111)", "r²SCAN+rVV10": -1.322, "r²SCAN": -1.318, "PBEsol": -1.21, "LDA": -1.226, "one-shot HSE06": -1.355}, {"member": "monoclinic (P2₁/c), (001)", "note": "Its record lists doubts.", "r²SCAN+rVV10": -2.276, "r²SCAN": -2.252, "PBEsol": -2.113, "LDA": -2.268, "one-shot HSE06": -2.358}, {"member": "monoclinic (P2₁/c), (111)", "r²SCAN+rVV10": -1.118, "r²SCAN": -1.09, "PBEsol": -0.996, "LDA": -1.005, "one-shot HSE06": -1.127}, {"member": "polar orthorhombic (Pca2₁), (001), with 2 × (OH⁻ added on the polarisation's positive face and H⁺ added on its negative one)", "note": "Its top is the polarisation's negative face.", "r²SCAN+rVV10": -1.627, "r²SCAN": -1.566, "PBEsol": -1.447, "LDA": -1.476, "one-shot HSE06": -1.595}, {"member": "polar orthorhombic (Pca2₁), (010)", "note": "Its record lists doubts.", "r²SCAN+rVV10": -1.432, "r²SCAN": -1.412, "PBEsol": -1.256, "LDA": -1.294, "one-shot HSE06": -1.524}, {"member": "polar orthorhombic (Pca2₁), (100)", "note": "Its record lists doubts.", "r²SCAN+rVV10": -1.702, "r²SCAN": -1.64, "PBEsol": -1.536, "LDA": -1.63, "one-shot HSE06": -1.704}, {"member": "polar orthorhombic (Pca2₁), (111), with 1 × (OH⁻ added on the polarisation's positive face and H⁺ added on its negative one)", "note": "Its record lists doubts. Its top is the polarisation's negative face.", "r²SCAN+rVV10": -1.249, "r²SCAN": -1.22, "PBEsol": -1.25, "LDA": -1.407, "one-shot HSE06": -1.29}, {"member": "tetragonal (P4₂/nmc), (101)", "note": "The film leaves its phase with the dopants in the top layer, so no value here counts from that. The undoped film may have such a lower form too, whether or not its own record has found one, so this doesn't show that the dopants cause it. With the dopants in the middle, a lower form only narrowly fails our mark for keeping the phase, so no value here counts from there. With the dopants in the middle, the bonds of a face's layer change by 0.44 Å, though the film passes our mark, so the values that count from it include that rearrangement."}], "agreement": {"margin": 0.03, "all methods": {"on_each_member's_sign": {"agree": 8, "disagree": 0}, "on_each_pair's_order": {"agree": 26, "disagree": 2}}, "r²SCAN against r²SCAN+rVV10": {"on_each_member's_sign": {"agree": 8, "disagree": 0}, "on_each_pair's_order": {"agree": 28, "disagree": 0}, "mean_difference": 0.038, "mean_absolute_difference_as_percent_of_the_mean_size": 2.4, "mean_absolute_difference_in_changes_between_members_as_percent_of_their_mean_size": 5.8}, "PBEsol against r²SCAN+rVV10": {"on_each_member's_sign": {"agree": 8, "disagree": 0}, "on_each_pair's_order": {"agree": 26, "disagree": 1, "too_close_to_tell": 1}, "mean_absolute_difference_as_percent_of_the_mean_size": 9.3, "mean_absolute_difference_in_changes_between_members_as_percent_of_their_mean_size": 17.4}, "LDA against r²SCAN+rVV10": {"on_each_member's_sign": {"agree": 8, "disagree": 0}, "on_each_pair's_order": {"agree": 26, "disagree": 2}, "mean_difference": 0.0725, "mean_absolute_difference_as_percent_of_the_mean_size": 6.9, "mean_absolute_difference_in_changes_between_members_as_percent_of_their_mean_size": 22.2}, "one-shot HSE06 against r²SCAN+rVV10": {"on_each_member's_sign": {"agree": 8, "disagree": 0}, "on_each_pair's_order": {"agree": 28, "disagree": 0}, "mean_difference": -0.0129, "mean_absolute_difference_as_percent_of_the_mean_size": 3.2, "mean_absolute_difference_in_changes_between_members_as_percent_of_their_mean_size": 15.6}}}, {"quantity": "the segregation energy from the middle to the second layer, in eV for each atom of the first-named dopant", "methods_and_checks": ["Single points, in VASP unless another code is named, on r²SCAN+rVV10 structures that the learned potential PET-MAD searched, at 0 K with static nuclei. One-shot HSE06 is HSE06's energy and levels on r²SCAN+rVV10's orbitals, without self-consistency. Each member is in the lowest form that was found to keep its phase and its dopants' depth, and their sites in those needn't be alike. r²SCAN+rVV10's segregation energies, against 4 estimated from annealed surfaces (Y in ZrO2 and Al2O3, Ca in MgO and Mg in Al2O3): 143% off on average (our mark is 50%), and 3 are too large in size; 4 of 4 have the right sign. This missed our marks. Their trends across dopants, and the solution energies, are unchecked. A search with twice the effort, from another seed, found a lower form, by over 0.05 eV a cell, in 3 of 35 of the dopants' depths that keep their phase. The largest gain was 1.05 eV a cell, or 70% of their mean solution energy."], "members": [{"member": "antipolar orthorhombic (Pbca), (001)", "note": "Its record lists doubts. With the dopants in the second layer, the H has ended at the top face, so the values there include its own segregation. Both faces are grooved, as each outer plane has only half of its cations, in ridges. The layers here are equal groups of cations in order of height, so the top one is the ridge and half of the plane under it, and the second has the rest of that plane and half of the next. The middle has that one's other half, so a dopant there can lie as near a face as one in the second layer. Depths count from halfway up the ridge.", "r²SCAN+rVV10": -1.788, "r²SCAN": -1.74, "PBEsol": -1.587, "LDA": -1.699, "one-shot HSE06": -1.765}, {"member": "monoclinic (P2₁/c), (-111)", "r²SCAN+rVV10": -0.264, "r²SCAN": -0.254, "PBEsol": -0.23, "LDA": -0.234, "one-shot HSE06": -0.255}, {"member": "monoclinic (P2₁/c), (001)", "note": "Its record lists doubts.", "r²SCAN+rVV10": -0.919, "r²SCAN": -0.913, "PBEsol": -0.928, "LDA": -0.972, "one-shot HSE06": -0.983}, {"member": "monoclinic (P2₁/c), (111)", "r²SCAN+rVV10": -0.181, "r²SCAN": -0.199, "PBEsol": -0.157, "LDA": -0.255, "one-shot HSE06": -0.298}, {"member": "polar orthorhombic (Pca2₁), (010)", "note": "Its record lists doubts.", "r²SCAN+rVV10": -0.871, "r²SCAN": -0.874, "PBEsol": -0.87, "LDA": -0.939, "one-shot HSE06": -0.973}, {"member": "polar orthorhombic (Pca2₁), (100)", "note": "Its record lists doubts.", "r²SCAN+rVV10": -0.874, "r²SCAN": -0.823, "PBEsol": -0.916, "LDA": -1.073, "one-shot HSE06": -0.865}, {"member": "tetragonal (P4₂/nmc), (101)", "note": "The film leaves its phase with the dopants in the top layer, so no value here counts from that. The undoped film may have such a lower form too, whether or not its own record has found one, so this doesn't show that the dopants cause it. With the dopants in the middle, a lower form only narrowly fails our mark for keeping the phase, so no value here counts from there. With the dopants in the middle, the bonds of a face's layer change by 0.44 Å, though the film passes our mark, so the values that count from it include that rearrangement."}], "agreement": {"margin": 0.03, "all methods": {"on_each_member's_sign": {"agree": 6, "disagree": 0}, "on_each_pair's_order": {"agree": 11, "disagree": 3, "too_close_to_tell": 1}}, "r²SCAN against r²SCAN+rVV10": {"on_each_member's_sign": {"agree": 6, "disagree": 0}, "on_each_pair's_order": {"agree": 14, "disagree": 0, "too_close_to_tell": 1}, "mean_difference": 0.0157, "mean_absolute_difference_as_percent_of_the_mean_size": 2.8, "mean_absolute_difference_in_changes_between_members_as_percent_of_their_mean_size": 5.0}, "PBEsol against r²SCAN+rVV10": {"on_each_member's_sign": {"agree": 6, "disagree": 0}, "on_each_pair's_order": {"agree": 13, "disagree": 0, "too_close_to_tell": 2}, "mean_difference": 0.0348, "mean_absolute_difference_as_percent_of_the_mean_size": 6.4, "mean_absolute_difference_in_changes_between_members_as_percent_of_their_mean_size": 13.7}, "LDA against r²SCAN+rVV10": {"on_each_member's_sign": {"agree": 6, "disagree": 0}, "on_each_pair's_order": {"agree": 12, "disagree": 1, "too_close_to_tell": 2}, "mean_difference": -0.0458, "mean_absolute_difference_as_percent_of_the_mean_size": 10.5, "mean_absolute_difference_in_changes_between_members_as_percent_of_their_mean_size": 17.7}, "one-shot HSE06 against r²SCAN+rVV10": {"on_each_member's_sign": {"agree": 6, "disagree": 0}, "on_each_pair's_order": {"agree": 12, "disagree": 1, "too_close_to_tell": 2}, "mean_difference": -0.0403, "mean_absolute_difference_as_percent_of_the_mean_size": 6.6, "mean_absolute_difference_in_changes_between_members_as_percent_of_their_mean_size": 11.1}}}, {"quantity": "the segregation energy from the second to the top layer, in eV for each atom of the first-named dopant", "methods_and_checks": ["Single points, in VASP unless another code is named, on r²SCAN+rVV10 structures that the learned potential PET-MAD searched, at 0 K with static nuclei. One-shot HSE06 is HSE06's energy and levels on r²SCAN+rVV10's orbitals, without self-consistency. Each member is in the lowest form that was found to keep its phase and its dopants' depth, and their sites in those needn't be alike. r²SCAN+rVV10's segregation energies, against 4 estimated from annealed surfaces (Y in ZrO2 and Al2O3, Ca in MgO and Mg in Al2O3): 143% off on average (our mark is 50%), and 3 are too large in size; 4 of 4 have the right sign. This missed our marks. Their trends across dopants, and the solution energies, are unchecked. A search with twice the effort, from another seed, found a lower form, by over 0.05 eV a cell, in 3 of 35 of the dopants' depths that keep their phase. The largest gain was 1.05 eV a cell, or 70% of their mean solution energy."], "members": [{"member": "antipolar orthorhombic (Pbca), (001)", "note": "Its record lists doubts. With the dopants in the second layer, the H has ended at the top face, so the values there include its own segregation. Both faces are grooved, as each outer plane has only half of its cations, in ridges. The layers here are equal groups of cations in order of height, so the top one is the ridge and half of the plane under it, and the second has the rest of that plane and half of the next. The middle has that one's other half, so a dopant there can lie as near a face as one in the second layer. Depths count from halfway up the ridge.", "r²SCAN+rVV10": -0.42, "r²SCAN": -0.392, "PBEsol": -0.34, "LDA": -0.349, "one-shot HSE06": -0.319}, {"member": "monoclinic (P2₁/c), (-111)", "r²SCAN+rVV10": -1.058, "r²SCAN": -1.065, "PBEsol": -0.98, "LDA": -0.992, "one-shot HSE06": -1.1}, {"member": "monoclinic (P2₁/c), (001)", "note": "Its record lists doubts.", "r²SCAN+rVV10": -1.357, "r²SCAN": -1.34, "PBEsol": -1.185, "LDA": -1.295, "one-shot HSE06": -1.374}, {"member": "monoclinic (P2₁/c), (111)", "r²SCAN+rVV10": -0.937, "r²SCAN": -0.891, "PBEsol": -0.84, "LDA": -0.749, "one-shot HSE06": -0.829}, {"member": "polar orthorhombic (Pca2₁), (010)", "note": "Its record lists doubts.", "r²SCAN+rVV10": -0.561, "r²SCAN": -0.538, "PBEsol": -0.386, "LDA": -0.355, "one-shot HSE06": -0.551}, {"member": "polar orthorhombic (Pca2₁), (100)", "note": "Its record lists doubts.", "r²SCAN+rVV10": -0.827, "r²SCAN": -0.817, "PBEsol": -0.62, "LDA": -0.558, "one-shot HSE06": -0.839}, {"member": "tetragonal (P4₂/nmc), (101)", "note": "The film leaves its phase with the dopants in the top layer, so no value here counts from that. The undoped film may have such a lower form too, whether or not its own record has found one, so this doesn't show that the dopants cause it. With the dopants in the middle, a lower form only narrowly fails our mark for keeping the phase, so no value here counts from there. With the dopants in the middle, the bonds of a face's layer change by 0.44 Å, though the film passes our mark, so the values that count from it include that rearrangement."}], "agreement": {"margin": 0.03, "all methods": {"on_each_member's_sign": {"agree": 6, "disagree": 0}, "on_each_pair's_order": {"agree": 13, "disagree": 0, "too_close_to_tell": 2}}, "r²SCAN against r²SCAN+rVV10": {"on_each_member's_sign": {"agree": 6, "disagree": 0}, "on_each_pair's_order": {"agree": 15, "disagree": 0}, "mean_difference": 0.0195, "mean_absolute_difference_as_percent_of_the_mean_size": 2.5, "mean_absolute_difference_in_changes_between_members_as_percent_of_their_mean_size": 5.2}, "PBEsol against r²SCAN+rVV10": {"on_each_member's_sign": {"agree": 6, "disagree": 0}, "on_each_pair's_order": {"agree": 15, "disagree": 0}, "mean_difference": 0.135, "mean_absolute_difference_as_percent_of_the_mean_size": 15.7, "mean_absolute_difference_in_changes_between_members_as_percent_of_their_mean_size": 16.0}, "LDA against r²SCAN+rVV10": {"on_each_member's_sign": {"agree": 6, "disagree": 0}, "on_each_pair's_order": {"agree": 14, "disagree": 0, "too_close_to_tell": 1}, "mean_difference": 0.144, "mean_absolute_difference_as_percent_of_the_mean_size": 16.7, "mean_absolute_difference_in_changes_between_members_as_percent_of_their_mean_size": 25.0}, "one-shot HSE06 against r²SCAN+rVV10": {"on_each_member's_sign": {"agree": 6, "disagree": 0}, "on_each_pair's_order": {"agree": 14, "disagree": 0, "too_close_to_tell": 1}, "mean_difference": 0.0247, "mean_absolute_difference_as_percent_of_the_mean_size": 5.6, "mean_absolute_difference_in_changes_between_members_as_percent_of_their_mean_size": 17.9}}}, {"quantity": "the solution energy in the middle, against the dopants' and the host's own compounds and free H2O at 0 K, in eV for each atom of the first-named dopant", "methods_and_checks": ["Single points, in VASP unless another code is named, on r²SCAN+rVV10 structures that the learned potential PET-MAD searched, at 0 K with static nuclei. One-shot HSE06 is HSE06's energy and levels on r²SCAN+rVV10's orbitals, without self-consistency. Each member is in the lowest form that was found to keep its phase and its dopants' depth, and their sites in those needn't be alike. r²SCAN+rVV10's segregation energies, against 4 estimated from annealed surfaces (Y in ZrO2 and Al2O3, Ca in MgO and Mg in Al2O3): 143% off on average (our mark is 50%), and 3 are too large in size; 4 of 4 have the right sign. This missed our marks. Their trends across dopants, and the solution energies, are unchecked. A search with twice the effort, from another seed, found a lower form, by over 0.05 eV a cell, in 3 of 35 of the dopants' depths that keep their phase. The largest gain was 1.05 eV a cell, or 70% of their mean solution energy."], "members": [{"member": "antipolar orthorhombic (Pbca), (001)", "note": "Its record lists doubts. With the dopants in the second layer, the H has ended at the top face, so the values there include its own segregation. Both faces are grooved, as each outer plane has only half of its cations, in ridges. The layers here are equal groups of cations in order of height, so the top one is the ridge and half of the plane under it, and the second has the rest of that plane and half of the next. The middle has that one's other half, so a dopant there can lie as near a face as one in the second layer. Depths count from halfway up the ridge.", "r²SCAN+rVV10": 1.038, "r²SCAN": 1.072, "PBEsol": 0.981, "LDA": 0.906, "one-shot HSE06": 1.161}, {"member": "monoclinic (P2₁/c), (-111)", "r²SCAN+rVV10": 1.113, "r²SCAN": 1.132, "PBEsol": 1.049, "LDA": 0.958, "one-shot HSE06": 1.227}, {"member": "monoclinic (P2₁/c), (001)", "note": "Its record lists doubts.", "r²SCAN+rVV10": 0.838, "r²SCAN": 0.859, "PBEsol": 0.82, "LDA": 0.789, "one-shot HSE06": 0.983}, {"member": "monoclinic (P2₁/c), (111)", "r²SCAN+rVV10": 1.034, "r²SCAN": 1.038, "PBEsol": 0.998, "LDA": 0.982, "one-shot HSE06": 1.151}, {"member": "polar orthorhombic (Pca2₁), (001), with 2 × (OH⁻ added on the polarisation's positive face and H⁺ added on its negative one)", "note": "Its top is the polarisation's negative face.", "r²SCAN+rVV10": 0.581, "r²SCAN": 0.59, "PBEsol": 0.516, "LDA": 0.411, "one-shot HSE06": 0.688}, {"member": "polar orthorhombic (Pca2₁), (010)", "note": "Its record lists doubts.", "r²SCAN+rVV10": 0.316, "r²SCAN": 0.336, "PBEsol": 0.297, "LDA": 0.197, "one-shot HSE06": 0.521}, {"member": "polar orthorhombic (Pca2₁), (100)", "note": "Its record lists doubts.", "r²SCAN+rVV10": 0.509, "r²SCAN": 0.482, "PBEsol": 0.481, "LDA": 0.46, "one-shot HSE06": 0.563}, {"member": "polar orthorhombic (Pca2₁), (111), with 1 × (OH⁻ added on the polarisation's positive face and H⁺ added on its negative one)", "note": "Its record lists doubts. Its top is the polarisation's negative face.", "r²SCAN+rVV10": 1.036, "r²SCAN": 1.035, "PBEsol": 0.943, "LDA": 0.843, "one-shot HSE06": 1.108}, {"member": "tetragonal (P4₂/nmc), (101)", "note": "The film leaves its phase with the dopants in the top layer, so no value here counts from that. The undoped film may have such a lower form too, whether or not its own record has found one, so this doesn't show that the dopants cause it. With the dopants in the middle, a lower form only narrowly fails our mark for keeping the phase, so no value here counts from there. With the dopants in the middle, the bonds of a face's layer change by 0.44 Å, though the film passes our mark, so the values that count from it include that rearrangement."}], "agreement": {"margin": 0.03, "all methods": {"on_each_member's_sign": {"agree": 8, "disagree": 0}, "on_each_pair's_order": {"agree": 23, "disagree": 2, "too_close_to_tell": 3}}, "r²SCAN against r²SCAN+rVV10": {"on_each_member's_sign": {"agree": 8, "disagree": 0}, "on_each_pair's_order": {"agree": 25, "disagree": 0, "too_close_to_tell": 3}, "mean_difference": 0.00987, "mean_absolute_difference_as_percent_of_the_mean_size": 2.1, "mean_absolute_difference_in_changes_between_members_as_percent_of_their_mean_size": 6.1}, "PBEsol against r²SCAN+rVV10": {"on_each_member's_sign": {"agree": 8, "disagree": 0}, "on_each_pair's_order": {"agree": 25, "disagree": 0, "too_close_to_tell": 3}, "mean_difference": -0.0475, "mean_absolute_difference_as_percent_of_the_mean_size": 5.9, "mean_absolute_difference_in_changes_between_members_as_percent_of_their_mean_size": 9.0}, "LDA against r²SCAN+rVV10": {"on_each_member's_sign": {"agree": 8, "disagree": 0}, "on_each_pair's_order": {"agree": 23, "disagree": 1, "too_close_to_tell": 4}, "mean_difference": -0.115, "mean_absolute_difference_as_percent_of_the_mean_size": 14.2, "mean_absolute_difference_in_changes_between_members_as_percent_of_their_mean_size": 19.8}, "one-shot HSE06 against r²SCAN+rVV10": {"on_each_member's_sign": {"agree": 8, "disagree": 0}, "on_each_pair's_order": {"agree": 25, "disagree": 0, "too_close_to_tell": 3}, "mean_difference": 0.117, "mean_absolute_difference_as_percent_of_the_mean_size": 14.5, "mean_absolute_difference_in_changes_between_members_as_percent_of_their_mean_size": 15.1}}}, {"quantity": "the solution energy in the top layer, against the dopants' and the host's own compounds and free H2O at 0 K, in eV for each atom of the first-named dopant", "methods_and_checks": ["Single points, in VASP unless another code is named, on r²SCAN+rVV10 structures that the learned potential PET-MAD searched, at 0 K with static nuclei. One-shot HSE06 is HSE06's energy and levels on r²SCAN+rVV10's orbitals, without self-consistency. Each member is in the lowest form that was found to keep its phase and its dopants' depth, and their sites in those needn't be alike. r²SCAN+rVV10's segregation energies, against 4 estimated from annealed surfaces (Y in ZrO2 and Al2O3, Ca in MgO and Mg in Al2O3): 143% off on average (our mark is 50%), and 3 are too large in size; 4 of 4 have the right sign. This missed our marks. Their trends across dopants, and the solution energies, are unchecked. A search with twice the effort, from another seed, found a lower form, by over 0.05 eV a cell, in 3 of 35 of the dopants' depths that keep their phase. The largest gain was 1.05 eV a cell, or 70% of their mean solution energy."], "members": [{"member": "antipolar orthorhombic (Pbca), (001)", "note": "Its record lists doubts. With the dopants in the second layer, the H has ended at the top face, so the values there include its own segregation. Both faces are grooved, as each outer plane has only half of its cations, in ridges. The layers here are equal groups of cations in order of height, so the top one is the ridge and half of the plane under it, and the second has the rest of that plane and half of the next. The middle has that one's other half, so a dopant there can lie as near a face as one in the second layer. Depths count from halfway up the ridge.", "r²SCAN+rVV10": -1.17, "r²SCAN": -1.06, "PBEsol": -0.947, "LDA": -1.142, "one-shot HSE06": -0.923}, {"member": "monoclinic (P2₁/c), (-111)", "r²SCAN+rVV10": -0.209, "r²SCAN": -0.186, "PBEsol": -0.161, "LDA": -0.268, "one-shot HSE06": -0.128}, {"member": "monoclinic (P2₁/c), (001)", "note": "Its record lists doubts.", "r²SCAN+rVV10": -1.438, "r²SCAN": -1.394, "PBEsol": -1.293, "LDA": -1.478, "one-shot HSE06": -1.375}, {"member": "monoclinic (P2₁/c), (111)", "r²SCAN+rVV10": -0.083, "r²SCAN": -0.052, "PBEsol": 0.002, "LDA": -0.023, "one-shot HSE06": 0.023}, {"member": "polar orthorhombic (Pca2₁), (001), with 2 × (OH⁻ added on the polarisation's positive face and H⁺ added on its negative one)", "note": "Its top is the polarisation's negative face.", "r²SCAN+rVV10": -1.045, "r²SCAN": -0.976, "PBEsol": -0.931, "LDA": -1.065, "one-shot HSE06": -0.907}, {"member": "polar orthorhombic (Pca2₁), (010)", "note": "Its record lists doubts.", "r²SCAN+rVV10": -1.116, "r²SCAN": -1.076, "PBEsol": -0.959, "LDA": -1.097, "one-shot HSE06": -1.003}, {"member": "polar orthorhombic (Pca2₁), (100)", "note": "Its record lists doubts.", "r²SCAN+rVV10": -1.193, "r²SCAN": -1.158, "PBEsol": -1.055, "LDA": -1.17, "one-shot HSE06": -1.141}, {"member": "polar orthorhombic (Pca2₁), (111), with 1 × (OH⁻ added on the polarisation's positive face and H⁺ added on its negative one)", "note": "Its record lists doubts. Its top is the polarisation's negative face.", "r²SCAN+rVV10": -0.213, "r²SCAN": -0.185, "PBEsol": -0.308, "LDA": -0.564, "one-shot HSE06": -0.182}, {"member": "tetragonal (P4₂/nmc), (101)", "note": "The film leaves its phase with the dopants in the top layer, so no value here counts from that. The undoped film may have such a lower form too, whether or not its own record has found one, so this doesn't show that the dopants cause it. With the dopants in the middle, a lower form only narrowly fails our mark for keeping the phase, so no value here counts from there. With the dopants in the middle, the bonds of a face's layer change by 0.44 Å, though the film passes our mark, so the values that count from it include that rearrangement."}], "agreement": {"margin": 0.03, "all methods": {"on_each_member's_sign": {"agree": 7, "disagree": 0, "too_close_to_tell": 1}, "on_each_pair's_order": {"agree": 23, "disagree": 1, "too_close_to_tell": 4}}, "r²SCAN against r²SCAN+rVV10": {"on_each_member's_sign": {"agree": 8, "disagree": 0}, "on_each_pair's_order": {"agree": 25, "disagree": 0, "too_close_to_tell": 3}, "mean_difference": 0.0475, "mean_absolute_difference_as_percent_of_the_mean_size": 5.9, "mean_absolute_difference_in_changes_between_members_as_percent_of_their_mean_size": 4.9}, "PBEsol against r²SCAN+rVV10": {"on_each_member's_sign": {"agree": 7, "disagree": 0, "too_close_to_tell": 1}, "on_each_pair's_order": {"agree": 23, "disagree": 0, "too_close_to_tell": 5}, "mean_difference": 0.102, "mean_absolute_difference_as_percent_of_the_mean_size": 15.5, "mean_absolute_difference_in_changes_between_members_as_percent_of_their_mean_size": 17.1}, "LDA against r²SCAN+rVV10": {"on_each_member's_sign": {"agree": 7, "disagree": 0, "too_close_to_tell": 1}, "on_each_pair's_order": {"agree": 26, "disagree": 0, "too_close_to_tell": 2}, "mean_difference": -0.0425, "mean_absolute_difference_as_percent_of_the_mean_size": 9.3, "mean_absolute_difference_in_changes_between_members_as_percent_of_their_mean_size": 20.4}, "one-shot HSE06 against r²SCAN+rVV10": {"on_each_member's_sign": {"agree": 7, "disagree": 0, "too_close_to_tell": 1}, "on_each_pair's_order": {"agree": 24, "disagree": 1, "too_close_to_tell": 3}, "mean_difference": 0.104, "mean_absolute_difference_as_percent_of_the_mean_size": 12.8, "mean_absolute_difference_in_changes_between_members_as_percent_of_their_mean_size": 12.2}}}, {"quantity": "the change in the top's vacuum level over the bottom's, with the dopants in the top layer, in eV", "methods_and_checks": [{"for": ["antipolar orthorhombic (Pbca), (001)", "monoclinic (P2₁/c), (-111)", "monoclinic (P2₁/c), (001)", "monoclinic (P2₁/c), (111)", "polar orthorhombic (Pca2₁), (010)", "polar orthorhombic (Pca2₁), (100)", "tetragonal (P4₂/nmc), (101)"], "about": "Single points, in VASP unless another code is named, on r²SCAN+rVV10 structures that the learned potential PET-MAD searched, at 0 K with static nuclei. One-shot HSE06 is HSE06's energy and levels on r²SCAN+rVV10's orbitals, without self-consistency. Each member is in the lowest form that was found to keep its phase and its dopants' depth, and their sites in those needn't be alike. It hasn't been checked against measurements. A search with twice the effort, from another seed, found a lower form, by over 0.05 eV a cell, in 3 of 35 of the dopants' depths that keep their phase. The largest gain was 1.05 eV a cell, or 70% of their mean solution energy. A doped film often has several nearly tied forms, and which is lowest can change the vacuum's step by 1 eV, or as much as its whole size."}, {"for": ["polar orthorhombic (Pca2₁), (001), with 2 × (OH⁻ added on the polarisation's positive face and H⁺ added on its negative one)", "polar orthorhombic (Pca2₁), (111), with 1 × (OH⁻ added on the polarisation's positive face and H⁺ added on its negative one)"], "about": "Single points, in VASP unless another code is named, on r²SCAN+rVV10 structures that the learned potential PET-MAD searched, at 0 K with static nuclei. One-shot HSE06 is HSE06's energy and levels on r²SCAN+rVV10's orbitals, without self-consistency. Each member is in the lowest form that was found to keep its phase and its dopants' depth, and their sites in those needn't be alike. It hasn't been checked against measurements. A search with twice the effort, from another seed, found a lower form, by over 0.05 eV a cell, in 3 of 35 of the dopants' depths that keep their phase. The largest gain was 1.05 eV a cell, or 70% of their mean solution energy. With hydrogen on the faces, the levels depend on which of several nearly tied arrangements is lowest. In 33 of our first 94 watered films with several forms, those within 0.1 eV of each other differed by over 0.5 eV in the vacuum's step, and by up to 1.9 eV, or 30% of an ionisation energy. A doped film often has several nearly tied forms, and which is lowest can change the vacuum's step by 1 eV, or as much as its whole size."}], "members": [{"member": "antipolar orthorhombic (Pbca), (001)", "note": "Its record lists doubts. With the dopants in the second layer, the H has ended at the top face, so the values there include its own segregation. Both faces are grooved, as each outer plane has only half of its cations, in ridges. The layers here are equal groups of cations in order of height, so the top one is the ridge and half of the plane under it, and the second has the rest of that plane and half of the next. The middle has that one's other half, so a dopant there can lie as near a face as one in the second layer. Depths count from halfway up the ridge.", "r²SCAN+rVV10": -0.99, "r²SCAN": -0.99, "PBEsol": -0.93, "LDA": -0.94}, {"member": "monoclinic (P2₁/c), (-111)", "r²SCAN+rVV10": -0.3, "r²SCAN": -0.29, "PBEsol": -0.29, "LDA": -0.31}, {"member": "monoclinic (P2₁/c), (001)", "note": "Its record lists doubts. ", "r²SCAN+rVV10": -0.07, "r²SCAN": -0.07}, {"member": "monoclinic (P2₁/c), (111)", "r²SCAN+rVV10": -0.53, "r²SCAN": -0.53, "PBEsol": -0.53, "LDA": -0.56}, {"member": "polar orthorhombic (Pca2₁), (001), with 2 × (OH⁻ added on the polarisation's positive face and H⁺ added on its negative one)", "note": "Its top is the polarisation's negative face.", "r²SCAN+rVV10": 1.19, "r²SCAN": 1.19, "PBEsol": 1.13, "LDA": 1.13}, {"member": "polar orthorhombic (Pca2₁), (010)", "note": "Its record lists doubts.", "r²SCAN+rVV10": -0.95, "r²SCAN": -0.95, "PBEsol": -0.92, "LDA": -0.94}, {"member": "polar orthorhombic (Pca2₁), (100)", "note": "Its record lists doubts.", "r²SCAN+rVV10": -0.14, "r²SCAN": -0.13, "PBEsol": -0.2, "LDA": -0.24}, {"member": "polar orthorhombic (Pca2₁), (111), with 1 × (OH⁻ added on the polarisation's positive face and H⁺ added on its negative one)", "note": "Its record lists doubts. Its top is the polarisation's negative face.", "r²SCAN+rVV10": 0.76, "r²SCAN": 0.76, "PBEsol": 0.74, "LDA": 0.74}, {"member": "tetragonal (P4₂/nmc), (101)", "note": "The film leaves its phase with the dopants in the top layer, so no value here counts from that. The undoped film may have such a lower form too, whether or not its own record has found one, so this doesn't show that the dopants cause it. With the dopants in the middle, a lower form only narrowly fails our mark for keeping the phase, so no value here counts from there. With the dopants in the middle, the bonds of a face's layer change by 0.44 Å, though the film passes our mark, so the values that count from it include that rearrangement."}]}, {"quantity": "the segregation energy from the middle to the bottom layer, in eV for each atom of the first-named dopant", "methods_and_checks": ["Single points, in VASP unless another code is named, on r²SCAN+rVV10 structures that the learned potential PET-MAD searched, at 0 K with static nuclei. One-shot HSE06 is HSE06's energy and levels on r²SCAN+rVV10's orbitals, without self-consistency. Each member is in the lowest form that was found to keep its phase and its dopants' depth, and their sites in those needn't be alike. r²SCAN+rVV10's segregation energies, against 4 estimated from annealed surfaces (Y in ZrO2 and Al2O3, Ca in MgO and Mg in Al2O3): 143% off on average (our mark is 50%), and 3 are too large in size; 4 of 4 have the right sign. This missed our marks. Their trends across dopants, and the solution energies, are unchecked. A search with twice the effort, from another seed, found a lower form, by over 0.05 eV a cell, in 3 of 35 of the dopants' depths that keep their phase. The largest gain was 1.05 eV a cell, or 70% of their mean solution energy."], "members": [{"member": "polar orthorhombic (Pca2₁), (001), with 2 × (OH⁻ added on the polarisation's positive face and H⁺ added on its negative one)", "note": "Its top is the polarisation's negative face.", "r²SCAN+rVV10": -1.597, "r²SCAN": -1.534, "PBEsol": -1.39, "LDA": -1.433, "one-shot HSE06": -1.489}, {"member": "polar orthorhombic (Pca2₁), (111), with 1 × (OH⁻ added on the polarisation's positive face and H⁺ added on its negative one)", "note": "Its record lists doubts. Its top is the polarisation's negative face.", "r²SCAN+rVV10": -1.446, "r²SCAN": -1.425, "PBEsol": -1.379, "LDA": -1.411, "one-shot HSE06": -1.502}], "agreement": {"margin": 0.03, "all methods": {"on_each_member's_sign": {"agree": 2, "disagree": 0}, "on_each_pair's_order": {"agree": 0, "disagree": 0, "too_close_to_tell": 1}}, "r²SCAN against r²SCAN+rVV10": {"on_each_member's_sign": {"agree": 2, "disagree": 0}, "on_each_pair's_order": {"agree": 1, "disagree": 0}, "mean_difference": 0.042, "mean_absolute_difference_as_percent_of_the_mean_size": 2.8, "mean_absolute_difference_in_changes_between_members_as_percent_of_their_mean_size": 27.8}, "PBEsol against r²SCAN+rVV10": {"on_each_member's_sign": {"agree": 2, "disagree": 0}, "on_each_pair's_order": {"agree": 0, "disagree": 0, "too_close_to_tell": 1}, "mean_difference": 0.137, "mean_absolute_difference_as_percent_of_the_mean_size": 9.0, "mean_absolute_difference_in_changes_between_members_as_percent_of_their_mean_size": 92.7}, "LDA against r²SCAN+rVV10": {"on_each_member's_sign": {"agree": 2, "disagree": 0}, "on_each_pair's_order": {"agree": 0, "disagree": 0, "too_close_to_tell": 1}, "mean_difference": 0.0995, "mean_absolute_difference_as_percent_of_the_mean_size": 6.5, "mean_absolute_difference_in_changes_between_members_as_percent_of_their_mean_size": 85.4}, "one-shot HSE06 against r²SCAN+rVV10": {"on_each_member's_sign": {"agree": 2, "disagree": 0}, "on_each_pair's_order": {"agree": 0, "disagree": 0, "too_close_to_tell": 1}, "mean_difference": 0.026, "mean_absolute_difference_as_percent_of_the_mean_size": 5.4, "mean_absolute_difference_in_changes_between_members_as_percent_of_their_mean_size": 108.6}}}]}